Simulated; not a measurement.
{"formula": "BaAl2O4", "space_group": "P6_322", "property": "infrared spectrum", "method": {"name": "r²SCAN, from the harmonic vibrations at Γ and the Born charges", "program": "dft", "known_error": "In our tests of r²SCAN on 200 measured infrared and Raman lines of 41 crystals, half of the frequencies were within 1.6% and nine in ten within 7%, soft ones worst, but no intensity was compared with a measurement."}, "notes": ["By symmetry, the optical modes are 2A1 + 7E2, seen in Raman spectra alone; 4A2, seen in infrared spectra alone; 6E1, seen in both Raman and infrared spectra; and 4B1 + 3B2, seen in neither.", "Only a few kinds of bond are examined in naming a mode's motion, so it may also stretch others.", "The lines are at their harmonic, transverse frequencies. Stability away from Γ wasn't calculated. Intensities are areas, averaged over directions and for a mole of the formula as it's written. A relative one has the largest as 100, and is null where symmetry forbids the line. Brackets give the direction of the field that is absorbed. Only the main shares of the kinetic energy are given.", "The remaining notes are on the crystal's structure and ground state.", "The gap in r²SCAN is typically 20 to 30% too narrow, by our tests."], "structure": {"cell": {"a": 5.204, "c": 8.895}, "sites": [["Ba", "2b", 0, 0, 0.25], ["Al", "4f", "1/3", "2/3", 0.0541], ["O", "2c", "1/3", "2/3", 0.25], ["O", "6g", 0.6464, 0, 0]], "relaxed_in": "r²SCAN", "starting_structure": "a calculated one from the Materials Project"}, "values": {"infrared_active_lines": 10, "strongest_line_cm-1": 842, "its_intensity_km_per_mol": 1364, "total_intensity_km_per_mol": 4232, "highest_polar_longitudinal_frequency_cm-1": 980, "lines": [{"frequency_cm-1": 62, "symmetry": "E1 (⊥ c)", "relative_intensity": 7, "raman_active": true, "kinetic_energy": "O 91%"}, {"frequency_cm-1": 76, "symmetry": "E2", "relative_intensity": null, "raman_active": true, "kinetic_energy": "O 74%, Al 25%"}, {"frequency_cm-1": 80, "symmetry": "E2", "relative_intensity": null, "raman_active": true, "kinetic_energy": "Ba 98%"}, {"frequency_cm-1": 107, "symmetry": "A2 (∥ c)", "relative_intensity": 13, "raman_active": false, "kinetic_energy": "Ba 46%, O 33%, Al 21%"}, {"frequency_cm-1": 129, "symmetry": "E1 (⊥ c)", "relative_intensity": 13, "raman_active": true, "kinetic_energy": "O 42%, Ba 39%, Al 19%"}, {"frequency_cm-1": 132, "symmetry": "B1", "relative_intensity": null, "raman_active": false, "kinetic_energy": "Ba 100%"}, {"frequency_cm-1": 221, "symmetry": "E2", "relative_intensity": null, "raman_active": true, "kinetic_energy": "O 80%, Al 20%"}, {"frequency_cm-1": 278, "symmetry": "E2", "relative_intensity": null, "raman_active": true, "kinetic_energy": "O 87%"}, {"frequency_cm-1": 302, "symmetry": "B1", "relative_intensity": null, "raman_active": false, "kinetic_energy": "Al 56%, O 44%"}, {"frequency_cm-1": 320, "symmetry": "B2", "relative_intensity": null, "raman_active": false, "kinetic_energy": "O 73%, Al 27%"}, {"frequency_cm-1": 354, "symmetry": "E1 (⊥ c)", "relative_intensity": 6, "raman_active": true, "kinetic_energy": "O 94%"}, {"frequency_cm-1": 402, "symmetry": "A2 (∥ c)", "relative_intensity": 30, "raman_active": false, "kinetic_energy": "O 66%, Al 34%"}, {"frequency_cm-1": 413, "symmetry": "A1", "relative_intensity": null, "raman_active": true, "kinetic_energy": "O 89%"}, {"frequency_cm-1": 415, "symmetry": "E1 (⊥ c)", "relative_intensity": 29, "raman_active": true, "kinetic_energy": "Al 51%, O 48%"}, {"frequency_cm-1": 429, "symmetry": "E2", "relative_intensity": null, "raman_active": true, "kinetic_energy": "O 59%, Al 41%"}, {"frequency_cm-1": 451, "symmetry": "B1", "relative_intensity": null, "raman_active": false, "kinetic_energy": "O 76%, Al 24%"}, {"frequency_cm-1": 565, "symmetry": "B2", "relative_intensity": null, "raman_active": false, "kinetic_energy": "Al 56%, O 44%"}, {"frequency_cm-1": 577, "symmetry": "A1", "relative_intensity": null, "raman_active": true, "kinetic_energy": "Al 89%", "motion": "stretches Al–O"}, {"frequency_cm-1": 639, "symmetry": "E1 (⊥ c)", "relative_intensity": 50, "raman_active": true, "kinetic_energy": "Al 73%, O 27%", "motion": "stretches Al–O"}, {"frequency_cm-1": 643, "symmetry": "E2", "relative_intensity": null, "raman_active": true, "kinetic_energy": "Al 73%, O 27%", "motion": "stretches Al–O"}, {"frequency_cm-1": 807, "symmetry": "A2 (∥ c)", "relative_intensity": 30, "raman_active": false, "kinetic_energy": "O 88%", "motion": "stretches Al–O"}, {"frequency_cm-1": 842, "symmetry": "E2", "relative_intensity": null, "raman_active": true, "kinetic_energy": "O 72%, Al 28%", "motion": "stretches Al–O"}, {"frequency_cm-1": 842, "symmetry": "E1 (⊥ c)", "relative_intensity": 100, "raman_active": true, "kinetic_energy": "O 72%, Al 28%", "motion": "stretches Al–O"}, {"frequency_cm-1": 860, "symmetry": "B2", "relative_intensity": null, "raman_active": false, "kinetic_energy": "O 83%, Al 17%", "motion": "stretches Al–O"}, {"frequency_cm-1": 922, "symmetry": "A2 (∥ c)", "relative_intensity": 32, "raman_active": false, "kinetic_energy": "O 87%", "motion": "stretches Al–O"}, {"frequency_cm-1": 970, "symmetry": "B1", "relative_intensity": null, "raman_active": false, "kinetic_energy": "O 80%, Al 20%", "motion": "stretches Al–O"}]}, "ground_state": {"method": "r²SCAN", "program": "dft", "energy_above_hull_meV_per_atom": 0, "magnetic_order": "none"}, "notes_on_the_results": {"notes": ["The Born charges, as means over directions and each element's atoms, are 2.64 for Ba, 2.48 for Al and −1.90 for O. A line's dipole needn't follow from the mean Born charges, since their principal values run from −2.56 to −1.53 for O.", "The remaining notes are on the crystal's structure and ground state.", "The crystal's relaxation began in space group C2 with 14 atoms in the primitive cell, and ended within 0.03 Å of the higher symmetry of space group P6_322."]}, "run_times": {"this_property": ["r²SCAN DFPT Γ-point phonons, permittivity and Born charges with their ground state (14 atoms, 50 k-points, further k-points of its own for the field's response): 41 s on 16 vCPUs (AMD EPYC)."]}}